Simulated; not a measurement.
{"formula": "Zn3MoN4", "space_group": "Pmn2_1", "property": "piezoelectric response", "method": {"name": "r²SCAN, from the Berry phases and stresses of strained cells, the Born charges and the vibrations at Γ, at 0 K", "program": "dft", "known_error": "In our tests of r²SCAN on three crystals like wurtzite, d₃₃ was 2 to 20% from the measured one, and a soft crystal's coefficients, or those whose electrons' and atoms' parts largely cancel, can be much further off."}, "notes": ["The coefficients are the independent ones of one domain, in Voigt's notation, with x along a and y in the plane of a and b. e is for a held strain, and d for a free crystal.", "The remaining notes are on the crystal's structure and ground state.", "The gap in r²SCAN is typically 20 to 30% too narrow, by our tests."], "values": {"largest_longitudinal_e_C_per_m2": 0.65, "largest_longitudinal_d_pC_per_N": 3.8, "largest_shear_d_pC_per_N": 5.3, "size_of_hydrostatic_d_pC_per_N": 0.1, "largest_longitudinal_g_mV_m_per_N": 27.2, "largest_thickness_coupling_k2_percent": 1.1, "largest_shear_thickness_coupling_k2_percent": 1.6, "largest_clamped_film_e31f_C_per_m2": 0.59, "largest_harvesting_figure_GPa": 2.5, "e_C_per_m2": {"e15": 0.12, "e24": 0.29, "e31": 0.34, "e32": 0.24, "e33": -0.65}, "d_pC_per_N": {"d15": 2.1, "d24": 5.1, "d31": 2.2, "d32": 1.5, "d33": -3.8}, "elastic_constants_GPa": {"C11": 252, "C12": 124, "C13": 107, "C22": 249, "C23": 106, "C33": 273, "C44": 57.2, "C55": 58.8, "C66": 61.5}}, "structure": {"cell": {"a": 6.499, "b": 5.623, "c": 5.296}, "sites": [["Zn", "2a", 0, 0.1669, 0], ["Zn", "4b", 0.2486, 0.3323, 0.4989], ["Mo", "2a", 0, 0.8299, 0.5], ["N", "2a", 0, 0.1429, 0.6162], ["N", "2a", 0, 0.8289, 0.1504], ["N", "4b", 0.2368, 0.6735, 0.6157]], "relaxed_in": "r²SCAN", "starting_structure": "a calculated one from the Materials Project"}, "ground_state": {"method": "r²SCAN", "program": "dft", "energy_above_hull_meV_per_atom": 0, "magnetic_order": "none"}, "notes_on_the_results": {"notes": ["The longitudinal e is largest in size along c, at −0.65 C/m². Of that, +1.33 comes from the electrons with the atoms held, and −1.98 from the atoms' shifts.", "A plate's most nearly longitudinal thickness vibration has a coupling k² of up to 1.1%, with the plate's normal along c. Along it, the static permittivity with the cell held is 15.6, and the stiffness against stretching is 273 GPa. A shear thickness vibration's k² is up to 1.6%, with the normal along (x, y, z) = (0.00, 0.53, 0.85).", "In a film that its substrate holds in the plane, the transverse coefficient e₃₁,f, which is the charge on its faces for a stretch in the plane, is up to 0.59 C/m² in size, with the film's normal along c. The harvesting figure e₃₁,f²/ε is up to 2.5 GPa, with the normal along c, where the film's relative permittivity is 15.7.", "In size, the largest longitudinal d is 3.8 pC/N, along c. The largest voltage coefficient g of a plate with electrodes on its faces, which is d over the free crystal's permittivity, both along its normal, is 27.2 mV m/N, along c. The largest shear coefficient of any cut is 5.3 pC/N in size, with the field along (x, y, z) = (0.00, 0.50, 0.86), and the shear in a plane that contains the field. The hydrostatic coefficient, which is the polarisation that an equal pressure on all sides gives, is 0.1 pC/N in size. For a field along the polar axis, in whichever sense gives the larger result, the least of the three principal strain coefficients is −2.2 pC/N."]}, "run_times": {"this_property": ["r²SCAN DFPT Γ-point phonons, permittivity and Born charges with their ground state (16 atoms, 96 k-points, 384-point k-mesh for the field's response in a reduced basis): 17 min on 16 vCPUs (Intel Xeon).", "r²SCAN single point with Berry-phase polarisation, 7 runs (16 atoms, 100 k-points): 22 to 32 s each on 4 vCPUs (AMD EPYC), summing to 3.3 min.", "Together these used 4.7 vCPU-hours."]}}